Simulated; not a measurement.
{"formula": "ZrV2", "space_group": "Fd-3m", "property": "a calculation that gave no result", "of": "the elastic constants, and the bulk, shear and Young's moduli, in a hybrid", "method": {"name": "small strains in a hybrid, starting from the crystal as relaxed in PBE0", "program": "dft", "in_general": "The crystal is strained slightly along each independent direction, in the hybrid that relaxed it and its own magnetic order. Each cell's atoms are relaxed on a coarse k-mesh, and r²SCAN's change of stress on a fine one corrects for that, except in a magnetic or correlated insulator, or where a strain nearly closes r²SCAN's gap. The moduli are Hill's means at 0 K. The DFT code relaxes the crystal and each strained cell's atoms, and gives the stresses. Our own scripts combine them and fit the constants."}, "notes": ["Its times may leave out other runs that it had begun."], "structure": {"origin_choice": 2, "cell": {"a": 7.535}, "sites": [["Zr", "8a", 0.125, 0.125, 0.125], ["V", "16d", 0.5, 0.5, 0.5]], "relaxed_in": "PBE0", "starting_structure": "a measured one from the Crystallography Open Database"}, "notes_on_the_results": {"notes": ["The electrons did not reach self-consistency."]}, "run_times": {"this_calculation": ["r²SCAN relaxation in a fixed cell for the elastic constants, 7 runs (6 atoms, 13×13×13 k-mesh, spin-polarised): from 48 s (1 step) to 7.0 min (3 steps) on 16 vCPUs, summing to 21 min.", "PBE0 relaxation in a fixed cell for the elastic constants, 7 runs (6 atoms, 5×5×5 k-mesh, spin-polarised): from 5.2 min to 18 min (both of those: 4 steps) on 16 vCPUs, summing to 55 min.", "r²SCAN single point for the elastic constants, 7 runs (6 atoms, 5×5×5 k-mesh, spin-polarised): 13 to 24 s each on 4 vCPUs (Intel Xeon), summing to 2.4 min.", "r²SCAN single point for the elastic constants, 2 runs (6 atoms, 13×13×13 k-mesh, spin-polarised): 33 to 84 s each on 16 vCPUs.", "r²SCAN single point for the elastic constants, with its SCF unconverged, 2 runs (6 atoms, 13×13×13 k-mesh, spin-polarised): 4.8 to 15 min each on 16 vCPUs (Intel Xeon).", "Together these used 26 vCPU-hours."]}}